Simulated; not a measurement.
{"property": "XPS core-level shifts at a defect", "host": "bixbyite In₂O₃", "formula": "In2O3", "space_group": "Ia-3", "defect": "Ga on a site of In next to Mo on a site of In", "symbol": "Ga_In–Mo_In(+3)", "charge": 3, "series": ["Core-level shifts of Ga in bixbyite In₂O₃", "Core-level shifts of Mo in bixbyite In₂O₃", "Core-level shifts of the host's atoms around a guest on a site of In next to Mo on a site of In in bixbyite In₂O₃"], "method": "Every value is calculated by DFT, and not measured, in the plane-wave PAW program VASP 6.6.1. The cell has 160 sites, on a lattice from r²SCAN in our DFT code, with one mean-value k-point, a cutoff of 410 eV, a finer grid for the density than usual and the PAW files Ga_d_GW, In_d, Mo_sv and O. The start is the lowest state of this charge in an earlier search of many sites, shapes and spins, in r²SCAN and HSE06. Its relaxation is in the meta-GGA r²SCAN, as a closed shell. That state's bonds, charges and core levels are used to choose at most three atoms, within 5.5 Å of the defect. On that structure, r²SCAN, the screened hybrid HSE06 and the GGA PBEsol give each one's binding energy as the difference of two total energies (ΔSCF), without and with a whole core hole. Its electron leaves the cell, the valence electrons relax, and the atoms and the other core electrons are held. The hole has no spin, and there is no spin–orbit coupling. Such an energy holds a constant of the PAW file, so only its shift is given, from a reference in the same supercell. Our own code aligns each cell with the perfect one by its far atoms' core levels, and takes out the potential of a charged defect's images, as Kumagai and Oba's point charges (Phys. Rev. B 89, 195205) in the crystal's calculated static permittivity. Bader charges are from critic2, with the smooth valence density summed in the whole density's basins, so they can differ from all-electron ones. The warm-ups start from neutral atoms' density, which in a charged cell draws a harmless warning from VASP's mixer (BRMIX).", "definitions": "A positive shift is to a higher binding energy. It's that between two peaks of one sample, with one Fermi level, in the limit of few defects. A defect that moves the Fermi level also moves all the peaks together, which isn't counted. A charged defect's own potential is counted, with no screening by free carriers or by a nearby defect of the other sign. The initial-state part is from the Kohn–Sham core level in the ground state, and the screening part is the rest, which is negative where the electrons screen the hole better than at the reference. The final state is the one that an SCF with a closed shell reached, and there are no satellites, widths or intensities. Few atoms lie beside a dilute defect, so a shift doesn't show that its peak could be seen. A small v is a vacancy.", "lab_check": "This method missed its lab check, whose mark was a mean miss of 25%. On 36 shifts of a host's atom with one or two known bonds changed, r²SCAN's mean miss was 0.63 eV, or 56% of the measured shifts' mean size (59% in HSE06 and 52% in PBEsol). Of the 34 that were measured at 0.3 eV or more, it gave 33 the right sign and 1 almost no shift, but it gave the smaller shift of Si–H in silicon the wrong sign. All are lines of O, C, Si, Ge or As, so no metal's line was checked, and none was measured at a lone defect in a bulk crystal. They are of the same bond at a surface, at an interface or in a film, where its strain, screening and charge differ. Our shift was too large in 13 of the 14 where our defect was charged (mostly O–H), and too small in 15 of the 22 where it was neutral. On 6 shifts between two forms of a guest, mostly in heavily doped or implanted samples, r²SCAN's mean miss was 2.55 eV (89%), with every sign right. Most of that miss is from two shifts in SiO₂ between forms of opposite charge, which it made about 2.5 times too large.", "known_error": "In our tests in r²SCAN, a cell about twice as large moved 35 shifts at 16 charged defects by a mean 0.02 eV (1.5% of their mean size) and at most 0.08, and 12 shifts at 6 neutral ones by a mean 0.04 eV (6%) and at most 0.15, at a deep defect in silicon. A cutoff of 600 eV with harder PAW files for the light elements moved 20 shifts by a mean 0.01 eV (0.7%). Like atoms' core levels in the perfect cells differ by up to 0.04 eV, and mostly by under 0.01, so a shift of under 0.1 eV means little. Searching 61 defects again, with three times the random moves, found a lower state at 7 of their 183 stable charges (4%).", "notes": ["In our test on one pair of gas molecules, the frozen core of this PAW file for Mo made the Mo 3d shift 7% larger than all-electron ΔSCF's in PySCF."], "lines": [{"line": "Ga 2p", "atom": "Ga1", "which": "the defect's own Ga", "neighbours_in_r²SCAN": "5 O at 1.94 to 2.06 Å", "Bader_charge_in_r²SCAN_e": 1.93, "against": "the line of Ga_In(0) in the same crystal", "shift_eV": {"r²SCAN": 1.09, "HSE06": 1.11, "PBEsol": 1.07}, "agreement_between_methods": "The three methods agree on the sign. They span 0.04 eV, or 4% of their mean size.", "parts_in_r²SCAN_eV": {"initial_state": 1.12, "screening": -0.03}, "alignment_and_images_included_in_r²SCAN_eV": 0.81, "reference_sites_in_r²SCAN": [{"neighbours": "6 O at 2.05 Å", "Bader_charge_e": 1.96}]}, {"line": "Mo 3d", "atom": "Mo2", "which": "the defect's own Mo", "neighbours_in_r²SCAN": "6 O at 1.81 to 2.17 Å", "Bader_charge_in_r²SCAN_e": 2.79, "against": "the line of Mo_In(+3) in the same crystal", "note": "With the hole the lowest empty level lies only 0.20 eV in r²SCAN above the highest filled one, at this k-point. So some charge may have fallen towards that hole, or another final state may lie close by, and this shift is less sure. With the hole in the reference the lowest empty level lies only 0.15 eV in r²SCAN and 0.17 eV in PBEsol above the highest filled one, at this k-point, and the far atoms feel only part of the charge that they do of a hole in the perfect crystal (71% in r²SCAN and 73% in PBEsol). So some charge may have fallen towards that hole, or another final state may lie close by, and this shift is less sure.", "shift_eV": {"r²SCAN": -0.09, "HSE06": -0.11, "PBEsol": -0.08}, "agreement_between_methods": "The three methods don't settle the sign, as at least one is within 0.1 eV of zero. They span 0.03 eV.", "parts_in_r²SCAN_eV": {"initial_state": -0.13, "screening": 0.04}, "alignment_and_images_included_in_r²SCAN_eV": -0.1, "reference_sites_in_r²SCAN": [{"neighbours": "6 O at 1.85 to 2.17 Å", "Bader_charge_e": 2.79}]}, {"line": "O 1s", "atom": "O3", "which": "the O whose bonds the defect changes most, or one of several such, which is on or near a site of its own, 1.8 Å from the nearest part of the defect", "neighbours_in_r²SCAN": "1 Mo at 1.81 Å and 2 In at 2.30 to 2.39 Å", "Bader_charge_in_r²SCAN_e": -1.07, "against": "the line of O in the perfect crystal", "shift_eV": {"r²SCAN": 1.79, "HSE06": 1.88, "PBEsol": 1.64}, "agreement_between_methods": "The three methods agree on the sign. They span 0.24 eV, or 14% of their mean size.", "parts_in_r²SCAN_eV": {"initial_state": 2.16, "screening": -0.37}, "alignment_and_images_included_in_r²SCAN_eV": 0.76, "reference_sites_in_r²SCAN": [{"neighbours": "4 In at 2.13 to 2.23 Å", "Bader_charge_e": -1.29}]}], "structure_in_r²SCAN": {"shape": "One Ga lies on a 6-fold site of In, with 5 O at 1.94 to 2.06 Å. One Mo lies on a 6-fold site of In, with 6 O at 1.81 to 2.17 Å. Those two atoms are 4.07 Å apart. The site of In that holds Ga is of kind 2 of 2, which has 6 O at 2.13 to 2.23 Å in the perfect crystal. The site of In that holds Mo is of kind 2 of 2, which has 6 O at 2.13 to 2.23 Å in the perfect crystal.", "largest_force_eV_per_Å": 0.03, "nearest_and_most_shifted_atoms": {"columns": "atom, x, y and z (Å from the defect's middle), Bader charge (e), and initial-state shift (eV; Ga 2p, In 3d, Mo 3d and O 1s) from its own site in the perfect crystal, or for one of the defect's own atoms from its reference", "rows": ["Ga1 0.129 -1.501 1.371 +1.93 +1.12", "Mo2 -0.129 1.501 -1.371 +2.79 -0.13", "O3 0.876 0.188 -0.626 -1.07 +2.16", "O4 -1.462 2.098 -0.211 -1.13 +2.14", "O5 -1.119 0.154 -2.206 -1.15 +2.09", "O6 1.199 2.161 -2.520 -1.14 +2.09", "O7 0.885 -2.659 2.731 -1.29 +0.93", "O8 -1.269 -0.478 2.288 -1.28 +0.89", "O9 -1.253 -2.218 0.177 -1.28 +0.96", "O10 1.332 -0.058 2.160 -1.27 +1.15", "O11 1.371 -2.542 0.107 -1.27 +1.03", "O12 -1.288 2.713 -2.729 -1.26 +1.25", "O13 1.004 2.717 0.016 -1.26 +1.31", "In14 2.396 -1.347 3.695 +1.95 +0.80", "In15 2.385 -3.854 1.528 +1.94 +0.79", "In16 -0.128 0.825 3.680 +1.94 +0.86", "O17 -1.244 2.359 2.624 -1.26 +1.15"]}, "references": {"Ga_In(0)": "One Ga lies on a 6-fold site of In, with 6 O at 2.05 Å. The site of In that holds Ga is of kind 1 of 2, which has 6 O at 2.18 Å in the perfect crystal.", "Mo_In(+3)": "One Mo lies on a 6-fold site of In, with 6 O at 1.85 to 2.17 Å. The site of In that holds Mo is of kind 2 of 2, which has 6 O at 2.13 to 2.23 Å in the perfect crystal."}, "primitive_cell_Å": ["5.0785 5.0785 5.0785", "5.0785 -5.0785 -5.0785", "-5.0785 5.0785 -5.0785"], "supercell_matrix": [[-1, 1, 0], [-1, -1, -2], [-1, -2, -1]], "nearest_image_Å": 14.4}, "run_times": ["r²SCAN relaxation in VASP, with core levels and a triplet's single point, 3 runs (160 atoms): 1,233 to 1,754 s each on 16 vCPUs (AMD EPYC, Intel Xeon).", "r²SCAN relaxation of the perfect cell in VASP, with core levels (160 atoms): 517 s on 16 vCPUs (AMD EPYC).", "r²SCAN single point in VASP, and its Bader charges in critic2, 4 runs (160 atoms): 512 to 1,088 s each on 16 vCPUs (AMD EPYC, Intel Xeon).", "r²SCAN single points without a core hole and with each, in VASP, from a semilocal warm-up, 4 runs (160 atoms): 1,145 to 3,669 s each on 16 vCPUs (AMD EPYC, Intel Xeon).", "HSE06 single point without a core hole, in VASP, from a semilocal warm-up, 4 runs (160 atoms): 1,537 to 2,300 s each on 16 vCPUs (AMD EPYC).", "HSE06 single point with a core hole, in VASP, from a semilocal warm-up, 6 runs (160 atoms): 1,771 to 5,493 s each on 16 vCPUs (AMD EPYC, Intel Xeon).", "PBEsol single points without a core hole and with each, in VASP, from a semilocal warm-up, 4 runs (160 atoms): 456 to 2,317 s each on 16 vCPUs (AMD EPYC, Intel Xeon).", "PBEsol single point without a core hole, in VASP, from a semilocal warm-up (160 atoms): 293 s on 16 vCPUs (Intel Xeon)."]}